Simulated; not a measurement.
{"formula": "PtIn8O8", "space_group": "Fm-3m", "property": "Seebeck coefficient against doping and temperature", "of": {"carriers": "electrons"}, "method": {"name": "Boltzmann equation at a constant relaxation time, on r²SCAN's bands with spin–orbit coupling", "program": "The DFT code and BoltzTraP2 26.3.1", "known_error": "In our only tests with gaps over 1 eV in r²SCAN, on three oxides and TiCoSb, whose gaps reach 2.2 eV, it fell short of all 14 measured coefficients, typically by a third."}, "notes": ["BoltzTraP2 interpolated the bands from 47 k-points that symmetry leaves distinct, and misses further points near the edges by about 1 meV.", "Each mass is that of one parabolic band with as many electrons and the same conductivity or Seebeck coefficient. Those are of the electrons alone, and count the undoped crystal's own among them.", "While one sign of carrier conducts, the coefficient depends on how the relaxation time changes with energy, and not on its length. The second set of values has scattering in proportion to the density of states, which in doped crystals missed measurements by more, nearly always falling short, and sometimes had the wrong sign.", "The highest power factor is sought among the dopings of 10¹⁷ to 10²¹ per cm³ that give the coefficient the carriers' own sign, and leave the Fermi level within 0.5 eV of the gap.", "Doping only moves the Fermi level in the static crystal's bands, which is crude at 10²¹ per cm³. Phonon drag and polarons are left out, and whether the crystal can be so doped or so heated isn't calculated.", "The remaining notes are on the crystal's structure and ground state.", "The gap of an oxide of Zn, Cd, In or tetravalent Sn in r²SCAN is often half the real one."], "caution": "Some of these results are doubtful; see the notes after them.", "structure": {"cell": {"a": 10.257}, "sites": [["Pt", "4a", 0, 0, 0], ["In", "8c", 0.25, 0.25, 0.25], ["In", "24e", 0.2559, 0, 0], ["O", "32f", 0.3662, 0.3662, 0.3662]], "relaxed_in": "r²SCAN", "starting_structure": "a guess, made by putting other elements into another crystal's structure, and relaxing or resizing it with learned potentials"}, "values": {"net_doping_per_cm3": [1e+18, 1e+19, 1e+20, 1e+21], "seebeck_coefficient_microvolt_per_K": {"300 K": [-238, -86, -24, null], "600 K": [-330, -152, -48, null], "900 K": [-385, -201, -72, null]}, "seebeck_coefficient_with_scattering_by_density_of_states_microvolt_per_K": {"300 K": [-187, -50, -5, null], "600 K": [-272, -100, -12, null], "900 K": [-323, -140, -22, null]}, "conductivity_over_relaxation_time_1e18_per_ohm_m_s": {"300 K": [0.2, 1.8, 12, null], "600 K": [0.18, 1.7, 12, null], "900 K": [0.17, 1.6, 12, null]}, "undoped_seebeck_coefficient_microvolt_per_K": {"900 K": -518}, "undoped_seebeck_coefficient_with_scattering_by_density_of_states_microvolt_per_K": {"900 K": -496}, "undoped_conductivity_over_relaxation_time_1e18_per_ohm_m_s": {"900 K": 0.023}, "undoped_carriers_of_each_sign_per_cm3": {"900 K": 1.3e+17}, "fermi_level_above_the_conduction_band_bottom_eV": {"300 K": [0.0, 0.11, 0.44, null], "600 K": [-0.06, 0.09, 0.43, null], "900 K": [-0.15, 0.05, 0.42, null]}, "conductivity_mass_in_electron_masses": {"300 K": [0.14, 0.16, 0.23, null], "600 K": [0.16, 0.17, 0.24, null], "900 K": [0.17, 0.18, 0.24, null]}, "seebeck_mass_in_electron_masses": {"300 K": [0.13, 0.14, 0.17, null], "600 K": [0.14, 0.14, 0.17, null], "900 K": [0.15, 0.15, 0.18, null]}, "highest_power_factor_over_relaxation_time_1e10_W_per_m_K2_s": {"300 K": 1.4, "600 K": 3.9, "900 K": 7.0}, "doping_at_that_power_factor_per_cm3": {"300 K": 4e+18, "600 K": 1e+19, "900 K": 3e+19}, "seebeck_coefficient_at_that_power_factor_microvolt_per_K": {"300 K": -135, "600 K": -135, "900 K": -136}, "gap_of_these_bands_eV": 1.08}, "ground_state": {"method": "r²SCAN", "program": "dft", "energy_above_hull_meV_per_atom": 0, "magnetic_order": "none"}, "notes_on_the_results": {"notes": ["The bands have a gap of 1.08 eV, against a gap of 1.17 eV without spin–orbit coupling.", "Within 0.3 eV of their bottom, the conduction bands have minima at Γ (one valley).", "The undoped values hang on the gap, and the coefficient above all on the assumption that electrons and holes have the same relaxation time. At 300 and 600 K the gap is too wide for the sums to give them.", "A null Seebeck coefficient at one doping is where the Fermi level would lie over 0.5 eV beyond the gap, which wasn't calculated."]}, "run_times": {"this_property": ["r²SCAN+SOC single point with band energies, 4 runs (17 atoms, 4×4×4 k-mesh): from 9 s (bands at 7 k-points) to 26 s (bands at 42 k-points) on 16 vCPUs, summing to 63 s.", "BoltzTraP2, band interpolation and Boltzmann transport (17 atoms, 4 bands, 47 irreducible k-points): 3 s on 4 vCPUs (AMD EPYC).", "BoltzTraP2, band interpolation and search for valleys (17 atoms, 4 bands, 47 irreducible k-points): 4 s on 4 vCPUs (AMD EPYC).", "Together these used 17 vCPU-minutes."]}}